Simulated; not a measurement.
{"material": "amorphous La₄₂Zr₃₉Hf₁₉ oxide", "family": "amorphous high-κ oxides", "design": {"base": "La", "second": "Hf", "second_percent": 19, "third": "Zr", "third_percent": 39, "fourth": null, "fourth_percent": 0, "nitrogen": 0}, "nominal_atomic_percent": {"Hf": 6.81, "La": 15.05, "O": 64.16, "Zr": 13.98}, "method": "One cell of this glass, which learned potentials quenched from the melt and DFT then relaxed. One cell's values scatter about the glass's. Springs kept the hot anions from pairing. So fast a quench leaves more disorder than a real glass has, and the composition may really crystallise or unmix. VASP then calculated the cells in r²SCAN+rVV10 at one k-point, without spin. A cell counts as relaxed if no force is over 0.15 eV/Å. A learned potential proposes how the ions follow a strain or a field, and directions in which it slides are pinned. That can leave one cell's modulus a fifth too high. The moduli are Voigt's averages, an upper bound. Neighbours are counted within 1.32 times the cation's usual distance to its three nearest anions, and their means are over the cations. The mean bond length averages each kind of bond's median. The formation energy is from the elements' crystals and molecules, whose runs had their own cutoff and k-meshes, with no correction. The electrons' responses are plain r²SCAN's. The spectrum is of independent electrons on a finer mesh, with the empty bands raised by HSE06's shift. Tauc's line is fitted where α is 30,000 to 200,000 per cm, and no gap is given where it ends well below the cells' lowest transitions. The index is at 633 nm, from ε∞ in a finite field, with that spectrum's dispersion.", "check_against_measurements": {"summary": "Against measurements on dense films and bulk glasses of oxides and oxynitrides, this method's mean error, and its root-mean-square error in a change, were: density 1% low and 5% (45 cases); Young's modulus 18% low and 21% (29 cases); index 1% high and 3% (34 cases); dielectric constant κ 3% low and 37% (76 cases); Tauc gap 13% low and 23% (31 cases, and 1 with no value). Over amorphous materials of all sorts, they were 1% high and 2% for 50 bond lengths, and 1% high and 13% for 53 coordination numbers. No formation energy or thermal conductivity was compared.", "properties": {"density": {"bar": "met", "least_change_taken_as_resolved": "12%"}, "Young's modulus": {"bar": "missed, with an error in a change of 21% (23% among films), against a bar of 11% and 64% for predicting no change", "least_change_taken_as_resolved": "26%"}, "refractive index": {"bar": "missed, with an error in a change of 4.1% among films, against a bar of 3.5% and 19% for predicting no change", "least_change_taken_as_resolved": "7%"}, "dielectric constant κ": {"bar": "missed, with an error in a change of 37% (45% among films), against a bar of 15% and 90% for predicting no change", "least_change_taken_as_resolved": "57%"}, "Tauc gap": {"bar": "missed, with an error in a change of 23%, against a bar of 9% and 39% for predicting no change", "least_change_taken_as_resolved": "26%"}, "mean bond length": {"bar": "missed, with an error in a change of 2.7% among films, against a bar of 2% and 22% for predicting no change", "least_change_taken_as_resolved": "4%"}, "mean coordination number": {"bar": "missed, with an error in a change of 13% (15% among films), against a bar of 10% and 69% for predicting no change", "least_change_taken_as_resolved": "17%"}}}, "known_limit": "In the comparison with measurements, five of nine films with much La or Zr had a calculated κ of 1.6 to 1.8 times the measured one, though two of LaLuO₃ had a third too little. So a rise in κ that comes from adding either may not be real.", "atoms_in_the_cell": {"Hf": 7, "La": 16, "O": 66, "Zr": 14}, "density_g_per_cm3": 6.432, "youngs_modulus_gpa": 105.52, "mean_coordination": 6.405, "mean_bond_length_angstrom": 2.281, "formation_energy_ev_per_atom": -3.722, "static_dielectric_constant": 22.545, "refractive_index": 2.093, "tauc_gap_ev": 5.348, "bulk_modulus_gpa": 109.412, "shear_modulus_gpa": 39.395, "electronic_dielectric_constant": 4.246, "hse06_gap_between_levels_at_gamma_ev": 5.175, "failures": [], "structure_from_the_learned_potential": {"cubic_cell_side_angstrom": 11.469, "positions_angstrom": {"Hf": [[2.923, 5.467, 3.501], [5.16, 2.602, 8.368], [0.143, 1.438, 7.291], [5.814, 1.745, 4.954], [1.352, 9.954, 9.079], [5.186, 6.832, 0.866], [3.258, 8.902, 11.33]], "La": [[6.465, 10.898, 10.687], [10.74, 4.655, 4.042], [5.294, 5.529, 6.065], [8.396, 3.759, 7.284], [9.004, 7.644, 1.724], [1.97, 1.428, 10.275], [10.166, 7.349, 9.369], [7.655, 4.787, 10.906], [3.831, 11.215, 2.319], [4.779, 2.923, 0.712], [3.278, 11.235, 6.168], [3.212, 5.334, 9.6], [8.428, 1.688, 1.766], [0.903, 6.859, 0.865], [11.0, 10.365, 1.149], [6.388, 7.634, 8.7]], "O": [[8.348, 10.994, 6.122], [4.648, 8.715, 1.764], [6.651, 9.811, 8.557], [4.188, 1.215, 3.947], [3.021, 10.644, 10.359], [6.556, 3.8, 4.652], [6.701, 3.757, 8.972], [10.295, 4.821, 8.83], [3.416, 9.63, 4.237], [0.065, 2.257, 0.444], [1.21, 10.968, 3.194], [3.219, 6.8, 0.217], [2.69, 9.352, 7.562], [11.275, 9.098, 8.139], [8.037, 6.94, 10.109], [3.624, 6.96, 5.188], [6.773, 2.109, 6.861], [11.253, 8.253, 2.585], [1.708, 0.365, 8.126], [10.179, 0.147, 8.015], [9.251, 8.924, 4.913], [1.407, 3.328, 7.759], [3.874, 2.918, 9.965], [5.649, 0.715, 0.907], [0.998, 5.11, 2.537], [5.279, 5.272, 11.029], [1.317, 6.293, 8.001], [8.85, 8.214, 7.431], [10.041, 5.707, 6.136], [4.184, 1.926, 6.585], [1.363, 4.872, 5.422], [4.866, 6.221, 2.882], [9.097, 2.764, 10.866], [6.246, 9.694, 3.736], [5.327, 0.696, 8.894], [1.715, 8.268, 10.156], [2.379, 7.3, 2.883], [6.486, 7.359, 5.039], [9.893, 0.368, 3.224], [8.742, 6.166, 3.749], [7.442, 5.841, 7.028], [10.555, 2.986, 6.349], [3.84, 4.168, 4.765], [0.157, 11.094, 10.4], [7.911, 0.692, 9.228], [7.116, 6.256, 1.443], [10.174, 5.455, 0.165], [3.3, 4.135, 2.02], [7.2, 0.947, 3.747], [1.565, 1.609, 5.65], [1.371, 4.398, 11.162], [4.175, 6.874, 7.935], [8.585, 9.753, 2.19], [11.311, 11.241, 5.82], [11.213, 2.186, 9.233], [4.0, 4.204, 7.589], [10.497, 8.335, 11.458], [6.886, 3.544, 1.472], [0.468, 2.635, 3.274], [9.04, 11.465, 0.154], [2.73, 1.653, 1.092], [1.994, 9.423, 1.296], [5.607, 11.364, 5.949], [8.973, 3.605, 3.024], [5.297, 8.363, 10.803], [1.047, 8.241, 5.478]], "Zr": [[0.139, 0.828, 4.112], [0.152, 4.848, 7.191], [7.34, 4.759, 3.058], [2.708, 3.261, 6.141], [4.891, 8.221, 3.803], [1.457, 3.216, 1.611], [2.443, 7.541, 6.801], [6.909, 0.015, 7.49], [10.874, 3.832, 10.65], [1.429, 8.846, 3.636], [9.994, 9.894, 6.702], [9.762, 0.851, 9.957], [8.461, 7.126, 5.675], [8.024, 10.476, 3.986]]}}, "structure_relaxed_by_dft": {"cubic_cell_side_angstrom": 11.444, "positions_angstrom": {"Hf": [[2.889, 5.453, 3.532], [5.152, 2.585, 8.347], [0.15, 1.427, 7.264], [5.793, 1.753, 4.954], [1.369, 9.932, 9.072], [5.17, 6.812, 0.88], [3.262, 8.878, 11.32]], "La": [[6.475, 10.876, 10.664], [10.693, 4.63, 4.021], [5.286, 5.52, 6.059], [8.375, 3.736, 7.253], [8.995, 7.599, 1.68], [1.964, 1.432, 10.25], [10.164, 7.332, 9.341], [7.642, 4.778, 10.875], [3.859, 11.199, 2.317], [4.747, 2.93, 0.7], [3.256, 11.197, 6.144], [3.2, 5.323, 9.581], [8.34, 1.658, 1.757], [0.913, 6.86, 0.87], [10.957, 10.354, 1.14], [6.38, 7.612, 8.695]], "O": [[8.343, 10.97, 6.095], [4.62, 8.698, 1.755], [6.658, 9.787, 8.546], [4.171, 1.231, 3.936], [3.012, 10.623, 10.367], [6.563, 3.794, 4.678], [6.688, 3.742, 8.957], [10.268, 4.81, 8.805], [3.402, 9.623, 4.228], [0.067, 2.235, 0.438], [1.194, 10.957, 3.17], [3.213, 6.772, 0.23], [2.7, 9.336, 7.559], [11.275, 9.076, 8.123], [8.031, 6.948, 10.124], [3.608, 6.938, 5.189], [6.748, 2.1, 6.849], [11.217, 8.217, 2.588], [1.705, 0.356, 8.106], [10.159, 0.133, 7.994], [9.234, 8.897, 4.899], [1.399, 3.303, 7.727], [3.86, 2.917, 9.936], [5.69, 0.747, 0.914], [0.988, 5.105, 2.538], [5.269, 5.281, 10.982], [1.291, 6.28, 7.994], [8.843, 8.198, 7.422], [10.029, 5.7, 6.109], [4.179, 1.909, 6.574], [1.39, 4.886, 5.404], [4.869, 6.206, 2.895], [9.075, 2.77, 10.855], [6.205, 9.69, 3.704], [5.322, 0.687, 8.89], [1.73, 8.228, 10.134], [2.393, 7.289, 2.903], [6.473, 7.363, 5.046], [9.844, 0.347, 3.2], [8.717, 6.144, 3.737], [7.437, 5.835, 7.029], [10.533, 2.977, 6.307], [3.862, 4.137, 4.744], [0.152, 11.079, 10.372], [7.902, 0.718, 9.184], [7.095, 6.233, 1.439], [10.167, 5.461, 0.162], [3.286, 4.128, 2.038], [7.172, 0.942, 3.756], [1.569, 1.595, 5.622], [1.372, 4.375, 11.123], [4.161, 6.861, 7.932], [8.541, 9.709, 2.158], [11.302, 11.219, 5.806], [11.183, 2.194, 9.198], [3.991, 4.187, 7.559], [10.488, 8.343, 11.414], [6.831, 3.544, 1.472], [0.465, 2.633, 3.274], [8.98, 11.435, 0.132], [2.725, 1.645, 1.087], [1.969, 9.365, 1.307], [5.588, 11.327, 5.936], [8.934, 3.592, 2.987], [5.297, 8.348, 10.795], [1.046, 8.264, 5.474]], "Zr": [[0.112, 0.83, 4.099], [0.154, 4.828, 7.163], [7.309, 4.754, 3.053], [2.713, 3.246, 6.113], [4.87, 8.207, 3.806], [1.449, 3.208, 1.615], [2.428, 7.526, 6.803], [6.908, 0.001, 7.464], [10.847, 3.824, 10.625], [1.41, 8.847, 3.612], [9.995, 9.857, 6.684], [9.746, 0.853, 9.928], [8.451, 7.109, 5.667], [8.008, 10.442, 3.967]]}}, "run_times": ["melt and quench on the learned potential PET-MAD-S 1.6 (with VASP's single points, to correct its pressure), 6 runs (98 to 103 atoms): 4,876 to 12,892 s each on 4 vCPUs (AMD EPYC, Intel Xeon).", "r²SCAN+rVV10 relaxation in VASP, 6 runs (98 to 103 atoms): 380 to 9,905 s each on 16 vCPUs (AMD EPYC, Intel Xeon).", "r²SCAN response to a field in VASP, 4 runs (98 to 103 atoms): 3,313 to 6,340 s each on 16 vCPUs (AMD EPYC).", "r²SCAN+rVV10 force constants in VASP, 4 runs (98 to 103 atoms): 994 to 3,638 s each on 16 vCPUs (AMD EPYC, Intel Xeon).", "r²SCAN+rVV10 elastic constants in VASP, 6 runs (98 to 103 atoms): 1,100 to 2,341 s each on 16 vCPUs (AMD EPYC, Intel Xeon).", "HSE06 levels in VASP, 4 runs (98 to 103 atoms): 340 to 628 s each on 16 vCPUs (AMD EPYC, Intel Xeon).", "r²SCAN optical spectrum in VASP, 4 runs (98 to 103 atoms): 1,002 to 1,281 s each on 16 vCPUs (AMD EPYC, Intel Xeon)."]}